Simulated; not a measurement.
{"material": "amorphous SiO₂/largely crystalline HfO₂ with an oxide layer of 50% Eu and 50% Zr", "family": "dipole layers between amorphous silica and largely crystalline hafnia", "design": {"dopant": "Zr", "codopant": "Eu", "share": 50}, "added_cations_1e14_per_cm2": {"Eu": 3.63, "Zr": 3.63}, "method": "Learned potentials made this structure. NEP89 quenched the two films, and PET-MAD relaxed them, and then, with every mass set to 25 u, melted the middle of the stack at 5000 K, held it at 3200 K for 4.5 ps, cooled it to 1400 K in 9 ps and then to 100 K, and relaxed it. r²SCAN in VASP at 420 eV (PAW, Γ point, dipole correction) then relaxed it for up to 12 steps, towards 0.12 eV/Å. Atoms tagged 0 stayed where the potentials put them, and those tagged 2 moved as one body. A threshold shift is the vacuum step of a blank, which is the same stack with a layer of HfO₂, less this stack's. The learned potential is poor for open 4f shells, so it melted Y in place of Eu, and only the DFT relaxation tells the two apart. There Eu is trivalent, with its 4f electrons held in the core, so their levels are left out of the gap. Our DFT code has no PAW file of Eu, Gd or Yb with 4f in the core, so VASP calculated these cells. The undoped ones are our DFT code's.", "check_against_measurements": "This method missed its check: for six elements, differences between mean shifts were 0.32 V off, where 0.25 was allowed and predicting no change gives 0.44. That supports a large change's direction, and not its size. The other quantities are unchecked. No measured shift was compared for Eu. No measured shift was compared for Zr.", "limits": "There is no silicon channel, gate metal or fixed charge, and the layer was put at the interface by hand. The potentials have no explicit long-range electrostatics. PET-MAD's energies favour large dipoles more than r²SCAN's do, so it probably exaggerates differences between layers. The slab's free faces can set its gap. The melt's height is fixed by an assumed volume for each oxide, which the added thickness mostly repeats.", "note": "This is one small glass. Its step scatters from glass to glass by 0.6 to 1.2 V, depending on the layer, so only the mean of many is a prediction. A state's shares are of its weight inside VASP's PAW spheres, and another division would give other shares.", "zero_of_the_shifts": "The blank only adds HfO₂ to HfO₂, which should shift nothing, yet its vacuum step lies 0.26 ± 0.05 V from that of the stack with no layer, for an unknown cause. So the zero of these shifts is unsure by about that much, and those from the blank were mostly more negative than the measured ones.", "threshold_shift_of_all_cells_V": {"mean": -0.274, "standard_error": 0.07, "cells": 127, "mean_from_the_stack_with_no_layer": -0.013}, "r2SCAN": {"vacuum_step_hafnia_less_silica_eV": -1.558, "slab_gap_eV": 3.977, "highest_filled_state_shares": {"Si": 0.01, "O": 0.94, "Hf": 0.0, "Eu": 0.05, "Zr": 0.0}, "lowest_empty_state_shares": {"Si": 0.0, "O": 0.15, "Hf": 0.81, "Eu": 0.02, "Zr": 0.03}, "threshold_shift_V": -0.058, "largest_force_left_eV_per_angstrom": 0.141, "dopants": {"Eu": {"effective_coordination_number": 4.82, "oxygen_bond_angstrom": 2.283, "share_of_its_oxygens_on_Si": 0.47, "share_of_its_oxygens_on_Hf": 0.42}, "Zr": {"effective_coordination_number": 4.99, "oxygen_bond_angstrom": 2.054, "share_of_its_oxygens_on_Si": 0.38, "share_of_its_oxygens_on_Hf": 0.48}}, "Si_O_Si_bridges": 42, "oxygens_on_one_Si": 12, "O_O_bonds": 0}, "structure_from_the_learned_potentials": {"cell_angstrom": [10.5, 10.5, 29.0], "elements": "Si O Si O O O O O O Si O O O O Si Si O Si O Si O O O O Si O Si Si O O Si O O Si Si Si O O O Si O Si O O O Si Si Si Si O O O O O O O O O O O Si Si O O Si O O Si O O O O Hf O O O O O O O O O O O Hf Hf Hf O Hf O O O O O Hf Hf O O Hf O Hf O O O Hf O O O O Hf Hf O O Hf O O O O Hf Hf O O Hf Hf O O Hf O O Hf O O O Hf Hf O O O Hf O Hf O Hf O Eu O O Zr O O Zr Eu O O O O O O Zr O Eu Eu Zr O O O", "tags": "1110101011001010111000011000011000001001101011011110011011100010000111001111212221121112122211122121222212112221222121112112111221111221122122221111111111111111111111", "positions_angstrom": [[7.657, 9.896, 11.422], [2.871, 9.366, 13.038], [2.954, 8.287, 11.786], [9.895, 1.526, 6.12], [7.792, 3.97, 16.404], [2.95, 8.216, 5.398], [4.075, 7.31, 12.344], [3.954, 6.67, 8.823], [6.125, 3.558, 12.569], [9.863, 4.553, 12.266], [7.539, 0.433, 5.351], [5.524, 9.154, 5.323], [1.489, 7.519, 11.679], [8.316, 4.594, 7.763], [7.782, 8.45, 15.232], [4.426, 3.384, 8.646], [2.04, 2.43, 10.43], [7.187, 4.816, 8.89], [0.061, 0.94, 10.259], [0.412, 2.685, 6.663], [1.203, 8.597, 7.309], [1.874, 0.763, 8.287], [1.94, 2.366, 6.246], [7.243, 6.411, 9.231], [6.754, 7.267, 10.534], [10.326, 4.081, 6.098], [7.068, 9.426, 5.793], [8.041, 10.284, 8.393], [0.317, 2.795, 8.292], [5.664, 8.279, 9.903], [10.17, 1.378, 11.762], [9.375, 7.399, 7.343], [2.1, 6.208, 6.892], [9.219, 7.242, 5.726], [4.06, 9.236, 6.052], [2.875, 1.327, 7.097], [9.91, 2.998, 11.765], [3.12, 4.274, 8.317], [8.546, 5.795, 5.401], [7.021, 4.646, 11.819], [8.468, 7.111, 15.819], [1.636, 7.568, 6.119], [7.806, 8.278, 11.295], [5.764, 4.244, 8.292], [7.476, 4.096, 10.337], [3.298, 2.828, 11.399], [8.265, 1.59, 6.228], [4.26, 8.237, 9.109], [0.642, 6.808, 10.51], [4.457, 3.127, 10.262], [7.594, 10.397, 9.895], [0.289, 7.352, 5.193], [3.415, 0.221, 6.053], [10.155, 5.683, 11.152], [3.208, 8.838, 10.22], [9.588, 9.929, 8.057], [6.377, 6.113, 11.619], [6.37, 10.39, 12.232], [7.896, 9.857, 16.202], [7.849, 1.303, 7.807], [10.303, 8.498, 8.107], [2.657, 5.803, 8.367], [1.518, 5.949, 9.471], [7.112, 9.356, 7.425], [8.732, 4.411, 6.219], [4.313, 8.902, 7.604], [8.168, 8.371, 5.192], [1.085, 1.764, 9.309], [8.859, 0.377, 12.069], [10.407, 7.973, 9.64], [4.19, 2.051, 7.743], [7.878, 3.098, 5.727], [4.181, 9.744, 17.977], [3.273, 5.923, 14.954], [9.393, 5.634, 18.118], [0.282, 0.74, 15.74], [0.674, 4.198, 23.807], [4.158, 8.417, 19.748], [4.175, 4.198, 23.808], [0.674, 9.447, 23.808], [9.426, 1.789, 21.798], [2.46, 5.9, 18.261], [1.985, 0.911, 17.951], [7.675, 9.446, 23.807], [7.735, 9.782, 18.338], [4.125, 4.635, 18.594], [2.415, 7.36, 19.686], [4.176, 9.447, 23.808], [0.743, 4.671, 18.46], [5.926, 9.764, 21.988], [5.923, 1.791, 21.798], [9.426, 9.764, 21.987], [5.697, 3.319, 17.974], [8.796, 8.999, 14.037], [1.132, 2.292, 16.639], [2.424, 8.296, 23.379], [4.172, 7.007, 23.746], [3.898, 1.624, 12.355], [9.426, 3.047, 23.38], [5.069, 1.536, 14.801], [4.176, 5.632, 22.278], [7.677, 4.197, 23.808], [7.678, 7.005, 23.748], [4.176, 1.757, 23.755], [9.399, 7.182, 19.646], [2.425, 4.516, 21.99], [5.917, 8.681, 18.005], [0.742, 3.234, 20.007], [9.426, 4.511, 21.985], [5.926, 3.046, 23.381], [9.426, 8.296, 23.379], [7.57, 0.628, 20.108], [0.675, 7.005, 23.752], [4.177, 0.385, 22.282], [2.419, 7.042, 21.794], [4.173, 5.898, 20.179], [0.676, 1.756, 23.754], [6.073, 0.717, 17.949], [7.473, 4.675, 18.277], [0.589, 9.802, 18.562], [2.427, 1.794, 21.8], [5.804, 5.86, 18.171], [9.508, 2.022, 19.658], [2.425, 3.048, 23.383], [0.719, 0.638, 20.157], [0.626, 5.922, 20.105], [2.43, 2.022, 19.691], [5.926, 4.514, 21.99], [5.926, 7.04, 21.796], [5.891, 1.931, 19.615], [7.674, 5.869, 20.081], [10.123, 2.959, 17.866], [7.75, 3.111, 19.51], [7.676, 0.382, 22.281], [0.675, 5.634, 22.278], [9.393, 0.558, 18.3], [4.138, 0.647, 19.8], [7.675, 1.755, 23.75], [0.677, 0.384, 22.281], [7.764, 1.615, 14.331], [7.678, 5.631, 22.279], [9.428, 7.039, 21.796], [5.925, 8.297, 23.378], [2.426, 9.768, 21.991], [4.246, 7.845, 14.431], [0.644, 8.417, 20.03], [0.795, 4.452, 16.199], [5.898, 7.336, 19.644], [2.479, 3.381, 18.055], [0.214, 4.832, 13.624], [2.188, 4.516, 14.312], [6.631, 2.001, 16.224], [3.791, 9.739, 15.987], [4.167, 3.192, 20.007], [2.413, 2.632, 15.111], [7.682, 8.385, 19.85], [8.34, 4.816, 12.813], [9.505, 8.555, 18.121], [9.326, 0.335, 14.382], [0.482, 0.999, 13.107], [2.947, 0.627, 14.285], [9.295, 5.237, 15.476], [5.927, 1.653, 13.053], [2.316, 8.787, 18.131], [6.289, 8.164, 14.759], [2.808, 3.968, 12.438]]}, "structure_after_r2SCAN": {"cell_angstrom": [10.5, 10.5, 29.0], "elements": "Si O Si O O O O O O Si O O O O Si Si O Si O Si O O O O Si O Si Si O O Si O O Si Si Si O O O Si O Si O O O Si Si Si Si O O O O O O O O O O O Si Si O O Si O O Si O O O O Hf O O O O O O O O O O O Hf Hf Hf O Hf O O O O O Hf Hf O O Hf O Hf O O O Hf O O O O Hf Hf O O Hf O O O O Hf Hf O O Hf Hf O O Hf O O Hf O O O Hf Hf O O O Hf O Hf O Hf O Eu O O Zr O O Zr Eu O O O O O O Zr O Eu Eu Zr O O O", "tags": "1110101011001010111000011000011000001001101011011110011011100010000111001111212221121112122211122121222212112221222121112112111221111221122122221111111111111111111111", "positions_angstrom": [[7.602, 9.823, 11.372], [2.728, 9.221, 12.93], [2.802, 8.135, 11.709], [9.895, 1.526, 6.12], [7.459, 3.849, 16.191], [2.95, 8.216, 5.398], [3.871, 7.1, 12.268], [3.954, 6.67, 8.823], [6.02, 3.529, 12.528], [9.752, 4.495, 12.127], [7.539, 0.433, 5.351], [5.524, 9.154, 5.323], [1.322, 7.409, 11.658], [8.316, 4.594, 7.763], [7.531, 8.389, 15.038], [4.426, 3.384, 8.646], [1.981, 2.443, 10.412], [7.175, 4.818, 8.869], [0.041, 0.886, 10.214], [0.412, 2.685, 6.663], [1.203, 8.597, 7.309], [1.874, 0.763, 8.287], [1.94, 2.366, 6.246], [7.18, 6.412, 9.194], [6.688, 7.246, 10.502], [10.326, 4.081, 6.098], [7.068, 9.426, 5.793], [8.041, 10.284, 8.393], [0.317, 2.795, 8.292], [5.601, 8.295, 9.934], [10.096, 1.327, 11.695], [9.375, 7.399, 7.343], [2.1, 6.208, 6.892], [9.219, 7.242, 5.726], [4.06, 9.236, 6.052], [2.875, 1.327, 7.097], [9.774, 2.932, 11.667], [3.12, 4.274, 8.317], [8.546, 5.795, 5.401], [6.909, 4.618, 11.782], [8.098, 7.016, 15.665], [1.636, 7.568, 6.119], [7.789, 8.217, 11.236], [5.764, 4.244, 8.292], [7.437, 4.093, 10.32], [3.257, 2.791, 11.359], [8.265, 1.59, 6.228], [4.215, 8.237, 9.1], [0.526, 6.734, 10.442], [4.435, 3.118, 10.255], [7.54, 10.382, 9.873], [0.289, 7.352, 5.193], [3.415, 0.221, 6.053], [9.992, 5.594, 10.975], [3.092, 8.75, 10.18], [9.588, 9.929, 8.057], [6.29, 6.093, 11.583], [6.316, 10.311, 12.174], [7.555, 9.78, 16.022], [7.849, 1.303, 7.807], [10.303, 8.498, 8.107], [2.657, 5.803, 8.367], [1.485, 5.934, 9.439], [7.112, 9.356, 7.425], [8.732, 4.411, 6.219], [4.313, 8.902, 7.604], [8.168, 8.371, 5.192], [1.06, 1.746, 9.292], [8.833, 0.268, 11.995], [10.353, 7.96, 9.626], [4.19, 2.051, 7.743], [7.878, 3.098, 5.727], [3.837, 9.589, 17.847], [3.125, 5.7, 15.037], [9.035, 5.453, 17.886], [0.107, 0.461, 15.662], [0.282, 3.992, 23.529], [3.776, 8.222, 19.505], [3.783, 3.993, 23.529], [0.283, 9.242, 23.53], [9.035, 1.583, 21.52], [2.074, 5.717, 18.026], [1.691, 0.739, 17.769], [7.283, 9.24, 23.529], [7.356, 9.585, 18.166], [3.758, 4.454, 18.324], [2.021, 7.183, 19.422], [3.784, 9.241, 23.529], [0.373, 4.495, 18.22], [5.534, 9.558, 21.71], [5.532, 1.585, 21.52], [9.034, 9.558, 21.709], [5.362, 3.146, 17.774], [8.673, 8.87, 13.928], [0.865, 2.127, 16.462], [2.032, 8.091, 23.1], [3.78, 6.801, 23.467], [3.835, 1.522, 12.225], [9.034, 2.841, 23.102], [4.96, 1.393, 14.654], [3.784, 5.426, 21.999], [7.285, 3.992, 23.53], [7.286, 6.799, 23.47], [3.785, 1.551, 23.476], [9.033, 7.003, 19.386], [2.033, 4.31, 21.711], [5.564, 8.489, 17.789], [0.367, 3.054, 19.769], [9.034, 4.305, 21.707], [5.534, 2.841, 23.103], [9.034, 8.09, 23.101], [7.181, 0.418, 19.87], [0.283, 6.799, 23.474], [3.785, 0.179, 22.004], [2.027, 6.837, 21.516], [3.798, 5.701, 19.907], [0.284, 1.55, 23.475], [5.64, 0.501, 17.801], [7.087, 4.499, 18.043], [0.221, 9.636, 18.28], [2.035, 1.588, 21.522], [5.424, 5.677, 17.896], [9.161, 1.836, 19.405], [2.033, 2.843, 23.104], [0.33, 0.446, 19.888], [0.249, 5.745, 19.855], [2.068, 1.856, 19.471], [5.535, 4.308, 21.712], [5.534, 6.834, 21.518], [5.513, 1.762, 19.392], [7.283, 5.664, 19.815], [9.804, 2.749, 17.62], [7.403, 2.89, 19.216], [7.285, 0.176, 22.002], [0.283, 5.428, 22.0], [8.988, 0.388, 18.058], [3.754, 0.463, 19.643], [7.283, 1.549, 23.472], [0.285, 0.178, 22.003], [7.695, 1.525, 14.159], [7.286, 5.425, 22.0], [9.037, 6.834, 21.518], [5.533, 8.091, 23.1], [2.034, 9.562, 21.712], [4.021, 7.67, 14.397], [0.255, 8.233, 19.741], [0.49, 4.269, 16.009], [5.52, 7.125, 19.385], [2.113, 3.209, 17.846], [0.134, 4.807, 13.441], [2.011, 4.38, 14.258], [6.536, 1.736, 16.106], [3.535, 9.601, 15.871], [3.796, 3.011, 19.742], [2.198, 2.499, 15.021], [7.318, 8.172, 19.628], [8.249, 4.771, 12.76], [9.118, 8.394, 17.89], [9.217, 0.207, 14.231], [0.402, 0.98, 13.051], [2.817, 0.499, 14.165], [8.971, 5.129, 15.227], [5.832, 1.586, 12.926], [1.943, 8.619, 17.899], [6.081, 8.175, 14.427], [2.783, 3.891, 12.436]]}, "run_times": ["melt and quench of 2 cells with the learned potential PET-MAD, 64 runs (166 atoms): 3,130 to 5,239 s each on 4 vCPUs (AMD EPYC, Intel Xeon).", "r²SCAN relaxation in VASP, 128 runs (166 atoms): 823 to 12,157 s each on 16 vCPUs (AMD EPYC, Intel Xeon).", "HSE06 single point in VASP, 4 runs (166 atoms): 1,653 to 2,322 s each on 16 vCPUs (AMD EPYC, Intel Xeon)."]}